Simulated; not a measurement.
{"formula": "Ti5WGa4", "space_group": "P4/mmm", "property": "relaxed structure and formation energy", "method": {"name": "r²SCAN", "program": "dft", "known_error": "On alloys and other crystals with few anions or none in our tests, it missed measured formation enthalpies by 0.05 eV per atom and volumes by 1.5% on average. Its competing phases and elements may have used any of our builds. Put on one zero, their energies agreed within 0.13 meV per atom in nine of ten, but about one magnetic run in fifty ended in another state."}, "notes": ["A learned potential took the relaxation's first steps, and DFT finished it. No distortion of lower symmetry was looked for, except any that an order of spins or orbitals brings, so the crystal may be unstable against one.", "The values with spin–orbit coupling rest on a further run, with no atom moved and the spins started along c. All the others leave it out.", "The hull is built from a list of measured and predicted phases of these elements, in the same method. Most of those were relaxed by a learned potential and then loosely by DFT, which in a few left the potential's cell as it was.", "In our tests the cohesive energies of 22 transition metals missed by 0.4 eV per atom on average, and a compound carries its elements' errors in proportion.", "The states at the Fermi level are averaged over about 0.1 eV.", "A label such as Ti1 counts that element's sites, in the structure's order.", "The formation energy is relative to ω-Ti (lower in r²SCAN than its usual form), bcc W and α-Ga.", "Our list of phases has no other structure of this formula, so none was compared.", "r²SCAN can give a metal moments that are too large, or that the real one lacks, and can choose the wrong order."], "structure": {"cell": {"a": 3.303, "c": 14.402}, "sites": [["Ti", "1a", 0, 0, 0], ["Ti", "2g", 0, 0, 0.1954], ["Ti", "2g", 0, 0, 0.3984], ["W", "1d", 0.5, 0.5, 0.5], ["Ga", "2h", 0.5, 0.5, 0.0976], ["Ga", "2h", 0.5, 0.5, 0.2998]], "relaxed_in": "r²SCAN", "before_relaxation": {"source": "a calculated one from the Alexandria database", "space_group": "P4/mmm", "cell": {"a": 3.309, "c": 14.504}, "sites": [["Ti", "1a", 0, 0, 0], ["Ti", "2g", 0, 0, 0.1938], ["Ti", "2g", 0, 0, 0.399], ["W", "1d", 0.5, 0.5, 0.5], ["Ga", "2h", 0.5, 0.5, 0.0961], ["Ga", "2h", 0.5, 0.5, 0.2998]]}}, "values": {"formation_energy_eV_per_atom": -0.394, "energy_above_hull_meV_per_atom": 74, "cohesive_energy_eV_per_atom": 4.67, "band_gap_eV": 0.0, "states_at_fermi_level_per_eV_per_atom": 0.38, "unenhanced_sommerfeld_coefficient_mJ_per_K2_per_mol_of_atoms": 0.9, "density_g_per_cm3": 7.42, "volume_Å3_per_atom": 15.71, "magnetic_order": "ferrimagnetic", "kind_of_order_is_decided_in_this_method": true, "net_moment_μB_per_formula_unit": 0.95, "formation_energy_with_spin_orbit_eV_per_atom": -0.39, "band_gap_with_spin_orbit_eV": 0.0, "states_at_fermi_level_with_spin_orbit_per_eV_per_atom": 0.39, "dimensions_of_bonding": 3, "is_polar": false, "nearest_neighbours_Å": {"Ti–Ga": 2.73, "Ti–W": 2.76}, "neighbours": {"Ti1": "8 Ga at 2.73 Å and 6 Ti (2 at 2.81 and 4 at 3.30 Å)", "Ti2": "8 Ga (4 at 2.73 and 4 at 2.78 Å) and 6 Ti (1 at 2.81, 1 at 2.92 and 4 at 3.30 Å)", "Ti3": "4 Ga at 2.73 Å, 4 W at 2.76 Å and 6 Ti (1 at 2.92, 1 at 2.93 and 4 at 3.30 Å)", "W": "8 Ti at 2.76 Å, 2 Ga at 2.88 Å and 4 W at 3.30 Å", "Ga1": "8 Ti at 2.73 Å and 2 Ga at 2.81 and 2.91 Å", "Ga2": "8 Ti (4 at 2.73 and 4 at 2.78 Å), 1 W at 2.88 Å and 1 Ga at 2.91 Å"}, "lowest_mixture_of_other_formulas": [{"formula": "TiGa", "space_group": "P4/mmm", "share_of_atoms": 0.52, "formation_energy_eV_per_atom": -0.527, "structure_is_from": "the Materials Project"}, {"formula": "Ti5Ga3", "space_group": "I4/mcm", "share_of_atoms": 0.373, "formation_energy_eV_per_atom": -0.507, "structure_is_from": "the Materials Project"}, {"formula": "TiW15", "space_group": "Pm-3m", "share_of_atoms": 0.107, "formation_energy_eV_per_atom": -0.043, "structure_is_from": "our own calculations"}], "energy_above_that_mixture_meV_per_atom": 74}, "run_times": {"relaxation_and_ground_state": ["The learned potential PET-MAD, first guess at the structure, which DFT may not use (10 atoms): 22 s on 4 vCPUs (AMD EPYC).", "r²SCAN single point (10 atoms, 64 k-points, spin-polarised): 3.4 min on 4 vCPUs (Intel Xeon).", "r²SCAN single point (20 atoms, 128 k-points, spin-polarised, light settings): 2.1 min on 16 vCPUs (Intel Xeon).", "r²SCAN relaxation, 2 runs (spin-polarised): 49 s (10 atoms, 256 k-points, 6 steps) and 74 s (20 atoms, 288 k-points, 5 steps) on 16 vCPUs (Intel Xeon).", "r²SCAN single point, 4 runs (10 atoms, 256 k-points, light settings): from 11 s to 62 s (spin-polarised) on 4 vCPUs (Intel Xeon), summing to 2.0 min.", "r²SCAN single point, 12 runs (spin-polarised): from 12 s (20 atoms, 128 k-points, light settings) to 39 s (20 atoms, 288 k-points) on 16 vCPUs (Intel Xeon), summing to 4.7 min.", "r²SCAN single point with band energies (10 atoms, 576 k-points, bands at 162 k-points, spin-polarised): 16 s on 16 vCPUs (Intel Xeon).", "r²SCAN single point with density of states (10 atoms, 144 k-points, 1,152-point k-mesh for the density of states, spin-polarised): 20 s on 16 vCPUs (Intel Xeon).", "r²SCAN+SOC single point with density of states (10 atoms, 144 k-points, 1,152-point k-mesh for the density of states): 40 s on 16 vCPUs (Intel Xeon).", "Together these used 3.1 vCPU-hours."]}}